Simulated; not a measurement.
{"formula": "P3Te2O12", "space_group": "R-3", "property": "band gap and magnetic moments under pressure", "method": {"name": "r²SCAN, from cells of slightly less and more volume with the shape and atoms relaxed, at 0 K", "program": "dft", "known_error": "In our tests of r²SCAN on nine mostly stiff crystals without moments, the gap's dE/d ln V was on average 1.0 eV from the measured one and its dE/dP 7 meV per GPa, though a soft crystal's error per GPa can be many times that, and those tests say nothing of a magnet's slopes."}, "notes": ["The slopes leave out spin–orbit coupling, which can change them.", "The remaining notes are on the crystal's structure and ground state.", "r²SCAN can choose the wrong magnetic order, or give one to a crystal that really has none."], "caution": "Some of these results are doubtful; see the notes after them.", "structure": {"cell": {"a": 8.611, "c": 21.924}, "sites": [["P", "18f", 0.0021, 0.3023, 0.2537], ["Te", "6c", 0, 0, 0.1579], ["Te", "6c", 0, 0, 0.3623], ["O", "18f", 0.0185, 0.7596, 0.6814], ["O", "18f", 0.0341, 0.1945, 0.5799], ["O", "18f", 0.0771, 0.2284, 0.8938], ["O", "18f", 0.0856, 0.2134, 0.2126]], "relaxed_in": "r²SCAN", "starting_structure": "a calculated one from the Materials Project"}, "values": {"gap_slope_with_pressure_meV_per_GPa": 41.3, "gap_slope_with_log_volume_eV": -1.51, "least_direct_gap_slope_with_log_volume_eV": null, "log_moment_slope_with_log_volume": -0.01, "hydrostatic_bulk_modulus_GPa": 36.6}, "ground_state": {"method": "r²SCAN", "program": "dft", "energy_above_hull_meV_per_atom": 57, "band_gap_eV": 0.43, "band_gap_with_spin_orbit_eV": 0.43, "magnetic_order": "ferromagnetic", "kind_of_order_is_decided_in_this_method": false}, "notes_on_the_results": {"notes": ["With 2% less and more volume (steps of 0.02 in ln V), and the shape and atoms relaxed, in the same magnetic order, the pressure changes by +0.80 and −0.66 GPa, which is a bulk modulus of 36.6 GPa. Each 1% of volume changes a by 0.05% and c by 0.91%.", "The r²SCAN gap changes by +26 meV when squeezed and by −34 meV when stretched, so dE/d ln V is −1.51 eV and dE/dP is 41.3 meV per GPa.", "The least direct gap changes by +64 meV when squeezed and by −41 meV when stretched. Those make no single slope. The squeezed side alone gives a dE/d ln V of −3.19 eV and the stretched side −2.03, and neither counts as a result.", "The integral of the spin density's size, which is 0.07 μB per atom, changes by +0.03% when squeezed and by −0.03% when stretched, so d ln m/d ln V is −0.01. The net moment doesn't change.", "Its elastic constants didn't settle whether the structure is mechanically stable, and these results are for it with its symmetry kept.", "The remaining notes are on the crystal's structure and ground state.", "The magnetic order is undecided, since a rougher run with opposed spins, which are slight within the atomic spheres, ended near or below parallel spins and wasn't followed up.", "In r²SCAN, a gap as narrow as this crystal's is often half the real one, or less.", "By the formula's charges, its Te has a partly filled s shell, so in the real crystal those ions may split into two valences, and have no moments. In our tests the lowest forms of BaBiO₃, SrBiO₃ and BiO₂ had two Bi sites and no moments."]}, "run_times": {"this_property": ["r²SCAN relaxation in a fixed cell, 7 runs (34 atoms, 98 k-points, spin-polarised): from 32 s (4 steps) to 99 s (6 steps) on 16 vCPUs, summing to 7.7 min.", "r²SCAN single point with band energies, 3 runs (34 atoms, 98 k-points, bands at 31 k-points, spin-polarised): 22 to 26 s each on 16 vCPUs (AMD EPYC), summing to 73 s.", "Together these used 2.4 vCPU-hours."]}}